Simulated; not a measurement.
{"formula": "CsAgCeBr6", "space_group": "P-31c", "property": "orbital make-up of the electronic states", "method": {"name": "r²SCAN+rVV10, with Löwdin's projections of the states", "program": "our DFT code", "known_error": "In our tests on 61 crystals, our DFT code and VASP agreed within 0.05 eV on a centre and 1 point on a share nine times in ten, but another choice of orbitals often changes a share by 10 to 60% of itself, and typically moves a centre by 0.1 eV, or by 0.3 for an early metal's d and 0.7 for a metal's p."}, "notes": ["Our DFT code projects the states on free atoms' orbitals, made orthogonal by Löwdin's method, and our own script averages over energy, so counts and shares are approximate.", "A shell's centre is the mean energy of the middle 80% of its filled states, over all its element's atoms, and its marks are the means around their 10% and 90% points. Its count includes its share of the bonds, so a formally empty shell has one too.", "Energies are from the valence-band top, and states are counted down to −12 eV, or −17 for Cs 5p, Ce 5d and Br 4p. A shell may have gaps between its marks, so its centre is a mean and needn't be a level. Weight in a distant band can pull a mark far out, and the centre too.", "The shares of the highest filled and the lowest empty state are means over any states that are degenerate with them. Those within 0.3 eV can differ, since a flatter band nearby can outweigh that state.", "The rest of the states lies in shells that aren't named, such as most elements' outer s, or in no orbital, as between the atoms. Most metals' empty p shells aren't projected on, so their neighbours' counts and shares take in part of that weight.", "The empty d shell of Cs isn't projected on, so the other atoms' shares take in part of that weight.", "The d shell of Ce is wide enough to take in part of the neighbours' states, so its weight in the filled states can be too high.", "These states are calculated without spin–orbit coupling, which would split Br 4p, Ce 4f and Cs 5p.", "The remaining notes are on the crystal's structure and ground state.", "r²SCAN leaves the 4f electron of trivalent Ce at the Fermi level, which can make an insulator a metal. A partly filled 4f shell has several states in r²SCAN, and a calculation can end in one that is up to 0.1 eV per atom above the lowest.", "r²SCAN+rVV10 puts Cu's and Ag's filled d levels too high, so such a compound's gap is typically 1 to 2 eV too narrow, and can close."], "caution": "The crystal's structure or ground state is in some doubt; see the notes after the results.", "values": {"filled_shells": {"Cs 5p": {"electrons_per_atom": 6.0, "centre_eV": -7.26, "lower_mark_eV": -7.3, "upper_mark_eV": -7.2}, "Ag 4d": {"electrons_per_atom": 9.9, "centre_eV": -2.0, "lower_mark_eV": -3.1, "upper_mark_eV": -0.3}, "Ce 5d": {"electrons_per_atom": 2.0, "centre_eV": null, "lower_mark_eV": null, "upper_mark_eV": -1.6}, "Ce 4f": {"electrons_per_atom": 1.0, "centre_eV": -1.29, "lower_mark_eV": -1.9, "upper_mark_eV": -0.3}, "Br 4p": {"electrons_per_atom": 5.4, "centre_eV": -1.9, "lower_mark_eV": -3.1, "upper_mark_eV": -0.7}}, "shares_within_0.3_eV_of_the_valence_band_top_percent": {"Br 4p": 58, "Ag 4d": 36, "Ce 4f": 4, "Ce 5d": 1, "the rest": 1}, "shares_within_0.3_eV_of_the_conduction_band_bottom_percent": {"Ce 4f": 96, "Br 4p": 3}, "shares_of_the_highest_filled_state_percent": {"Br 4p": 59, "Ag 4d": 36, "Ce 4f": 3, "Ce 5d": 1, "the rest": 1}, "shares_of_the_lowest_empty_state_percent": {"Ce 4f": 100}}, "structure": {"cell": {"a": 7.044, "c": 16.837}, "sites": [["Cs", "2b", 0, 0, 0], ["Ag", "2c", "1/3", "2/3", 0.25], ["Ce", "2d", "2/3", "1/3", 0.25], ["Br", "12i", 0.0055, 0.3538, 0.6522]], "relaxed_in": "r²SCAN+rVV10", "starting_structure": "a calculated one from the Alexandria database"}, "ground_state": {"method": "r²SCAN+rVV10", "program": "our DFT code", "energy_above_hull_meV_per_atom": 62, "magnetic_order": "none"}, "notes_on_the_results": {"notes": ["Part of Ce 5d lies far down, among the s bands, which pull its lower mark down to −14.1 eV, and can pull its centre too, which comes out at −3.77 eV, so neither is given as a value.", "The highest energy at which Cs 5p holds most of the states is −7.22 eV, and the next band begins 3.80 eV above that.", "The remaining notes are on the crystal's structure and ground state.", "Its Ce comes out tetravalent, with no moment, which is doubtful in a compound without N, O, F or Cl: in our tests Ce was trivalent in all 30 such compounds that had a gap and a measured structure, though most of their formulas ask for that. So the real crystal, if it exists, may have moments on Ce, and then a narrower gap or none, whatever the method's usual error."]}, "run_times": {"this_property": ["Our DFT code, r²SCAN+rVV10 single point with density of states (18 atoms, 75 k-points, 324-point k-mesh for the density of states): 99 s on 16 vCPUs (Intel Xeon)."]}}